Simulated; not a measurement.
{"material": "amorphous Si₅₆Ge₃₆Ca₈ oxide", "nominal_atomic_percent": {"Ca": 2.74, "Ge": 12.33, "O": 65.75, "Si": 19.18}, "how_its_cells_were_made": "The learned potential PET-MAD-S 1.6 cooled 6 melts of about 99 atoms (starting temperature 3900 to 4400 K) at 87 to 98 K/ps, with its pressure corrected to DFT's, to 45% of their starting temperature, and then to 300 K in a few ps. VASP, in r²SCAN+rVV10 without spin, then relaxed each glass's atoms and volume at 0 K. Springs kept the hot anions from pairing. So fast a quench leaves more disorder than a real glass has, and the composition may really crystallise or unmix.", "cells": 6, "density": {"method": "The volume that VASP's r²SCAN+rVV10 gave after the learned potential's quench.", "known_error": "It was 4% from the measured density (root mean square) in 45 oxide glasses and dense films.", "g_per_cm3": 2.93}, "thermal_conductivity": {"method": "Calculated by the harmonic theory of Allen and Feldman, in r²SCAN+rVV10 without spin, by our plane-wave PAW DFT code. That relaxed each cell's atoms again at its volume, to 0.003 eV/Å, and found its force constants by perturbation theory, at 500 eV and Γ. They were interpolated to 4×4×4 wavevectors, with the long-ranged forces of the Born charges. A mode's diffusivity sums its couplings to the others by the heat flux, and we gave that sum's delta function a Gaussian's standard deviation of 1.3 to 1.4 meV, which is four spacings of the lower half of the modes. The modes have Bose–Einstein statistics, and the structure is frozen at every temperature. Anharmonicity, the long free paths of sound waves, any electrons' heat and a film's interfaces are left out.", "known_error": "It usually reads low, and it failed its check on films. For about 55 bulk oxide glasses at room temperature, it gave a median 0.8 of the measured value, and 0.65 to 1.1 for eight in ten. About a quarter of those were measured as diffusivities, which we multiplied by our own heat capacities. For 19 oxide and nitride films the median was 0.8 too, but that range was 0.5 to 1.6, and it predicted the changes between one laboratory's films no better than assuming none. In–Zn and In–Ga–Zn oxides read 0.45 to 0.75, and no oxide of Hf or Zr could be checked. Other temperatures are nearly unchecked, and the cold values can be much lower still, as Si₃N₄'s was at 100 K.", "numerical_tests": "In tests on three to fourteen oxide cells each, other k-points, a higher cutoff or HSE06 moved the value at 300 K by under 2%. Twice the atoms moved Al₂O₃'s by 2%, and SiO₂'s by −1 ± 8%. VASP's force constants, with our own sum, agreed within 3% in two cells.", "at_300_k_w_per_m_k": 0.718, "its_standard_error_over_the_cells": 0.03, "by_cell_at_300_k_w_per_m_k": {"1": 0.64, "2": 0.734, "3": 0.716, "4": 0.76, "5": 0.805, "6": 0.652}, "thermal_diffusivity_at_300_k_mm2_per_s": 0.397, "by_temperature_w_per_m_k": {"100 K": 0.42, "150 K": 0.546, "200 K": 0.624, "250 K": 0.678, "300 K": 0.718, "400 K": 0.773, "500 K": 0.807, "600 K": 0.83}}, "minimum_thermal_conductivity": {"method": "Cahill and Pohl's formula, for comparison, with the speeds of sound from Voigt's averages of VASP's r²SCAN+rVV10 elastic constants. For those a learned potential proposed how the ions follow a strain.", "known_error": "For about 75 oxides and nitrides, the value at 300 K was a median 1.0 times the measured one, and 0.7 to 1.6 for eight in ten. Such cells' Young's moduli average about a fifth under the measured ones, so the speeds are probably a tenth low.", "longitudinal_and_transverse_speeds_km_per_s": [4.78, 2.87], "at_300_k_w_per_m_k": 0.88, "at_high_temperature_w_per_m_k": 0.97}, "thermodynamics": {"method": "Our harmonic sums over the same r²SCAN+rVV10 modes of our DFT code, at constant volume.", "known_error": "They weren't checked against measurements. They leave out anharmonicity, expansion, the glass transition and the configurational entropy.", "heat_capacity_j_per_g_k": {"100 K": 0.244, "150 K": 0.368, "200 K": 0.469, "250 K": 0.551, "300 K": 0.618, "400 K": 0.718, "500 K": 0.783, "600 K": 0.827}, "vibrational_entropy_at_300_k_j_per_k_and_mole_of_atoms": 16.4, "zero_point_energy_mev_per_atom": 92.6}, "vibrations": {"method": "Our sums over the same harmonic r²SCAN+rVV10 modes and Allen–Feldman diffusivities of our DFT code, with the cells pooled. A participation ratio is 1 where all atoms share a mode's energy equally.", "known_error": "They weren't checked against measurements. In four cells of various glasses, VASP's wavenumbers agreed within about 5 cm⁻¹ (root mean square). So small a cell describes the lowest band poorly, and overstates a localised mode's participation ratio.", "columns": ["per cent of the modes", "their mean diffusivity in mm²/s", "per cent of the conductivity at 300 K", "their mean participation ratio at Γ", "per cent of the infrared intensity at Γ, by the Born charges of every cell"], "by_wavenumber_per_cm": {"0 to 100": [7.9, 0.808, 24.6, 0.42, 0.3], "100 to 200": [13.9, 0.621, 32.4, 0.43, 1.2], "200 to 300": [14.6, 0.407, 20.7, 0.44, 4.2], "300 to 400": [12.7, 0.26, 10.4, 0.4, 6.7], "400 to 500": [9.5, 0.188, 4.9, 0.34, 7.1], "500 to 600": [6.6, 0.136, 2.1, 0.24, 4.5], "600 to 700": [6.8, 0.119, 1.5, 0.2, 4.7], "700 to 800": [5.2, 0.11, 0.8, 0.16, 4.8], "800 to 900": [5.0, 0.079, 0.5, 0.09, 11.5], "900 to 1000": [5.7, 0.117, 0.6, 0.11, 21.3], "1000 to 1100": [6.9, 0.203, 0.9, 0.17, 22.9], "1100 to 1200": [4.4, 0.244, 0.5, 0.13, 9.2], "1200 to 1300": [0.7, 0.138, 0.0, 0.05, 1.7]}}, "dielectric_response": {"method": "Perturbation theory in r²SCAN+rVV10 by our DFT code, on a shifted 2×2×2 mesh, with the ions' part from the harmonic modes at Γ. One soft mode can dominate that part in a cell, so these are medians over every cell.", "known_error": "These weren't themselves checked against measurements. In 356 oxide cells both constants were a median 2% above those of a method in VASP, whose static constant erred by about 25% against measured oxides. That one was 1.6 to 1.8 times too high for five of nine films with much La or Zr, and only 0.4 to 0.6 of the four highest measured constants, those of Nb₂O₅, SrTa₂O₆, LaLuO₃ and a bismuth borate.", "electronic_dielectric_constant": 2.43, "static_dielectric_constant": 5.46, "mean_born_charges_e": {"Ca": 2.35, "Ge": 3.25, "O": -1.66, "Si": 3.26}}, "run_times": ["r²SCAN+rVV10 relaxation, perturbation theory with a field and Allen–Feldman sums in our DFT code, 6 runs (99 to 100 atoms): 346 to 680 s each on 16 vCPUs (AMD EPYC)."]}